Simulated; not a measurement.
{"formula": "ZnSc6S5", "space_group": "C2/m", "property": "band gap", "method": {"name": "HSE06, without phonons or spin–orbit coupling", "program": "dft", "known_error": "In our tests HSE06 closed several narrow gaps, of up to 0.3 eV, and an optical one of 0.75 eV. A zero can also be false where the real crystal has a lower symmetry."}, "notes": ["The calculation keeps the crystal's symmetry, so it could miss a gap that needs orbitals or charges to order, or atoms to pair."], "values": {"band_gap_eV": 0.0}, "structure": {"cell": {"a": 6.435, "b": 11.132, "c": 6.428, "beta": 109.46}, "sites": [["Zn", "2a", 0, 0, 0], ["Sc", "4i", 0.2507, 0, 0.7523], ["Sc", "8j", 0.2507, 0.3333, 0.7512], ["S", "2d", 0, 0.5, 0.5], ["S", "4g", 0, 0.3338, 0], ["S", "4h", 0, 0.1676, 0.5]], "relaxed_in": "r²SCAN", "starting_structure": "a calculated one from the Alexandria database"}, "ground_state": {"method": "r²SCAN", "program": "dft", "energy_above_hull_meV_per_atom": 31, "band_gap_eV": 0.0, "magnetic_order": "none"}, "run_times": {"this_property": ["HSE06 single point with band energies (12 atoms, 80 k-points, bands at 12 k-points): 29 s on 16 vCPUs (AMD EPYC)."]}}